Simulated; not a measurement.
{"formula": "EuF2", "space_group": "Fm-3m", "property": "band gap", "method": {"name": "HSE06, without phonons or spin–orbit coupling", "program": "our DFT code", "known_error": "In our tests on three rock-salt chalcogenides of divalent europium, HSE06's gap was 1 to 1.5 eV narrower than the measured one, and we have no test on its other compounds."}, "notes": ["The least direct gap is taken within one spin.", "With divalent europium this gap depends on the code: VASP's is usually about 0.3 eV narrower than our DFT code's.", "HSE06 with spin–orbit coupling isn't set up here for magnets.", "The remaining notes are on the crystal's structure and ground state.", "r²SCAN can make the volume of a compound of divalent Eu 5% too small.", "Going by its formulas, the lowest mixture of competing phases holds more trivalent Eu than the crystal does. r²SCAN binds that ion too weakly, and so puts the crystal too low against that mixture, by up to about 60 meV per atom.", "r²SCAN puts europium's filled 4f states too high, so the real gap may be much wider than r²SCAN's.", "r²SCAN can choose the wrong magnetic order, or give one to a crystal that really has none."], "caution": "The crystal's structure or ground state is in some doubt; see the notes after the results.", "values": {"band_gap_eV": 2.45, "gap_type": "indirect", "valence_top_at": "X", "conduction_bottom_at": "Γ", "least_direct_gap_eV": 2.5, "least_direct_gap_at": "Γ", "band_gap_with_spin_orbit_eV": null}, "structure": {"cell": {"a": 5.807}, "sites": [["Eu", "4a", 0, 0, 0], ["F", "8c", 0.25, 0.25, 0.25]], "relaxed_in": "r²SCAN", "starting_structure": "a measured one from the Crystallography Open Database"}, "ground_state": {"method": "r²SCAN", "program": "our DFT code", "energy_above_hull_meV_per_atom": 0, "band_gap_eV": 0.05, "magnetic_order": "ferromagnetic", "kind_of_order_is_decided_in_this_method": false}, "notes_on_the_results": {"notes": ["Both edges belong to the majority spin.", "The remaining notes are on the crystal's structure and ground state.", "The magnetic order is undecided, since the lowest states are too close to rank with confidence.", "The gap depends on the order: in r²SCAN and on the same k-points, another state, with opposed spins and no net moment, has a gap of 0.30 eV."]}, "run_times": {"this_property": ["Our DFT code, HSE06 single point with band energies (3 atoms, 5×5×5 k-mesh, bands at 3 k-points, spin-polarised): 9 s on 16 vCPUs (AMD EPYC)."]}}